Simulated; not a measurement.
{"formula": "K2U2O7", "space_group": "P2_1/c", "property": "Seebeck coefficient against doping and temperature", "of": {"carriers": "electrons"}, "method": {"name": "Boltzmann equation at a constant relaxation time, on r²SCAN's bands with spin–orbit coupling", "program": "The DFT code and BoltzTraP2 26.3.1", "known_error": "In our only tests with gaps over 1 eV in r²SCAN, on three oxides and TiCoSb, whose gaps reach 2.2 eV, it fell short of all 14 measured coefficients, typically by a third. Our checks add no k-points between the lines that a note describes, so a value can occasionally be off by several times what they show, above all where many bands cross near an edge, as in a supercell."}, "notes": ["Each mass is that of one parabolic band with as many electrons and the same conductivity or Seebeck coefficient.", "While one sign of carrier conducts, the coefficient depends on how the relaxation time changes with energy, and not on its length. The second set of values has scattering in proportion to the density of states, which in doped crystals missed measurements by more, nearly always falling short, and sometimes had the wrong sign.", "The highest power factor is sought among the dopings of 10¹⁷ to 10²¹ per cm³ that give the coefficient the carriers' own sign, and leave the Fermi level within 0.5 eV of the gap.", "Doping only moves the Fermi level in the static crystal's bands, which is crude at 10²¹ per cm³. Phonon drag and polarons are left out, and whether the crystal can be so doped or so heated isn't calculated.", "The remaining notes are on the crystal's structure and ground state.", "Where empty 5f levels set the gap, that in r²SCAN can be far narrower than a hybrid functional's, and we haven't tested it against measurement.", "With spin–orbit coupling a gap in r²SCAN is usually too narrow, so it needn't be nearer the real one than the gap without."], "caution": "Some of these results are doubtful; see the notes after them.", "structure": {"cell": {"a": 7.02, "b": 8.006, "c": 6.972, "beta": 109.76}, "sites": [["K", "4e", 0.4941, 0.1191, 0.2287], ["U", "4e", 0.0064, 0.6228, 0.7776], ["O", "2a", 0, 0, 0], ["O", "4e", 0.0173, 0.6383, 0.1098], ["O", "4e", 0.2748, 0.1376, 0.8155], ["O", "4e", 0.2876, 0.6202, 0.8713]], "relaxed_in": "r²SCAN", "starting_structure": "a measured one from the Crystallography Open Database"}, "values": {"net_doping_per_cm3": [1e+18, 1e+19, 1e+20, 1e+21], "seebeck_coefficient_microvolt_per_K": {"300 K": [-618, -420, -222, -43], "600 K": [-679, -480, -282, -93], "900 K": [-723, -527, -329, -137]}, "seebeck_coefficient_with_scattering_by_density_of_states_microvolt_per_K": {"300 K": [-611, -412, -214, -23], "600 K": [-661, -463, -264, -63], "900 K": [-700, -503, -304, -106]}, "seebeck_coefficient_by_axis_microvolt_per_K": {"best conducting": {"300 K": [-618, -420, -222, -47], "600 K": [-681, -482, -285, -98], "900 K": [-726, -530, -332, -140]}, "second": {"300 K": [-619, -420, -222, -39], "600 K": [-676, -478, -280, -88], "900 K": [-721, -524, -327, -134]}, "third": {"300 K": [null, null, null, null], "600 K": [null, null, null, null], "900 K": [null, null, null, null]}}, "conductivity_over_relaxation_time_1e18_per_ohm_m_s": {"300 K": [0.016, 0.16, 1.6, 13], "600 K": [0.012, 0.12, 1.2, 8.8], "900 K": [0.0078, 0.077, 0.75, 5.8]}, "conductivity_over_relaxation_time_by_axis_1e18_per_ohm_m_s": {"best conducting": {"300 K": [0.024, 0.24, 2.4, 19], "600 K": [0.019, 0.19, 1.8, 14], "900 K": [0.012, 0.12, 1.2, 9.0]}, "second": {"300 K": [0.024, 0.24, 2.3, 19], "600 K": [0.018, 0.18, 1.8, 13], "900 K": [0.011, 0.11, 1.1, 8.3]}, "third": {"300 K": [1.2e-06, 1.2e-05, null, null], "600 K": [null, null, null, null], "900 K": [null, null, null, null]}}, "undoped_seebeck_coefficient_microvolt_per_K": {"900 K": -48}, "undoped_seebeck_coefficient_with_scattering_by_density_of_states_microvolt_per_K": {"900 K": -268}, "undoped_seebeck_coefficient_by_axis_microvolt_per_K": {"best conducting": {"900 K": -138}, "second": {"900 K": -315}, "third": {"900 K": 994}}, "undoped_conductivity_over_relaxation_time_1e18_per_ohm_m_s": {"900 K": 0.00055}, "undoped_conductivity_over_relaxation_time_by_axis_1e18_per_ohm_m_s": {"best conducting": {"900 K": 0.00074}, "second": {"900 K": 0.00068}, "third": {"900 K": 0.00024}}, "undoped_carriers_of_each_sign_per_cm3": {"900 K": 3.8e+16}, "fermi_level_above_the_conduction_band_bottom_eV": {"300 K": [-0.14, -0.07, -0.01, 0.12], "600 K": [-0.31, -0.2, -0.07, 0.08], "900 K": [-0.53, -0.35, -0.17, 0.03]}, "conductivity_mass_in_electron_masses": {"300 K": [1.8, 1.8, 1.8, 2.2], "600 K": [2.3, 2.3, 2.4, 3.2], "900 K": [3.6, 3.7, 3.8, 4.9]}, "seebeck_mass_in_electron_masses": {"300 K": [2.6, 2.6, 2.5, 1.5], "600 K": [2.1, 2.1, 2.1, 1.7], "900 K": [2.0, 2.0, 2.0, 1.8]}, "highest_power_factor_over_relaxation_time_1e10_W_per_m_K2_s": {"300 K": 8.2, "600 K": 12, "900 K": 12}, "doping_at_that_power_factor_per_cm3": {"300 K": 2e+20, "600 K": 3e+20, "900 K": 5e+20}, "seebeck_coefficient_at_that_power_factor_microvolt_per_K": {"300 K": -173, "600 K": -184, "900 K": -193}, "gap_of_these_bands_eV": 1.55}, "ground_state": {"method": "r²SCAN", "program": "dft", "energy_above_hull_meV_per_atom": 0, "magnetic_order": "none"}, "notes_on_the_results": {"notes": ["Those differ slightly, which adds to the error of any difference between the runs, and can by itself fail a check.", "The bands have a gap of 1.55 eV, against a gap of 2.06 eV without spin–orbit coupling. r²SCAN puts empty f bands too low and filled ones too high, so these results would be unreliable if the narrow f bands of U lay near a band edge, which this calculation doesn't tell.", "Within 0.3 eV of their bottom, the conduction bands have minima at Γ (one valley), at the zone-boundary point k = (0.5, 0, −0.5) (one valley, 0.23 eV higher) and at the zone-boundary point k = (0.5, 0, 0) (one valley, 0.28 eV higher). Here k is in the reciprocal axes of the conventional cell. Valleys with a barrier of under 15 meV between them count as one. Where two bands cross, the interpolation can make the crossing look like a valley.", "The sums count the calculated bands' states within 1.2 eV of the band edges, with BoltzTraP2's limit on the Fermi function's argument (fd._FD_XMAX) set to 60. For the second set, our script finds the mean squared velocity at each energy in bins of 0.005 meV, on up to eight randomly shifted k-meshes.", "BoltzTraP2 interpolated the bands from 432 k-points that symmetry leaves distinct, and misses further points near the edges by about 1 meV. The crystal's lattice planes lie up to 8.0 Å apart, so each k-point near a band edge was put on a line of 16 across the zone, at right angles to those planes. As a check, the sums were repeated with lines of half as many, and with a Fourier series that is smoother from one line to the next, each time with other random shifts. That changes the given tables of Seebeck coefficients and conductivities by 5% or less, with a coefficient's size taken as at least 86 μV/K and at most 500. Any that it changes by over 5%, or doesn't give, is null, as is an axis's coefficient wherever its conductivity is. So is any mass or power factor that rests on one, or itself changes by over 10%, or whose best doping isn't settled.", "The undoped values hang on the gap, and the coefficient above all on the assumption that electrons and holes have the same relaxation time. At 900 K they hold only for a perfect crystal, since a real one's defects can outnumber so few carriers. At 300 and 600 K so few carriers cross the gap that they aren't given.", "The values without an axis are for grains of all orientations side by side. In so low a symmetry the axes are the conductivity's principal ones, which are found anew at each doping and temperature. It can conduct under 5% as well along the third as it does at best, so the coefficient there is of little use.", "The remaining notes are on the crystal's structure and ground state.", "Its volume ends 5% larger than in the measured structure from which it began, which is beyond the usual error.", "The crystal's relaxation began in space group P2_1 with 22 atoms in the primitive cell, and ended within 0.03 Å of the higher symmetry of space group P2_1/c."]}, "run_times": {"this_property": ["r²SCAN+SOC single point with band energies, 2 runs (22 atoms, 36 k-points): 81 s (bands at 40 k-points) and 3.0 min (bands at 133 k-points) on 16 vCPUs (Intel Xeon).", "r²SCAN+SOC single point with band energies, 2 runs (22 atoms, 36 k-points): 12 min (bands at 146 k-points) and 12 min (bands at 147 k-points) on 16 vCPUs (Intel Xeon).", "BoltzTraP2, band interpolation and Boltzmann transport, 3 runs (22 atoms, 17 bands): from 11 s (218 irreducible k-points) to 15 s (432 irreducible k-points) on 4 vCPUs (AMD EPYC), summing to 37 s.", "BoltzTraP2, band interpolation and search for valleys (22 atoms, 17 bands, 145 irreducible k-points): 2 s on 4 vCPUs (AMD EPYC).", "Together these used 7.7 vCPU-hours."]}}